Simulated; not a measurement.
{"formula": "La3Cr2C6", "space_group": "P6_3/m", "property": "relaxed structure and formation energy", "method": {"name": "r²SCAN", "program": "dft", "known_error": "On alloys and other crystals with few anions or none in our tests, it missed measured formation enthalpies by 0.05 eV per atom and volumes by 1.5% on average. Its competing phases and elements may have used any of our builds. Put on one zero, their energies agreed within 0.13 meV per atom in nine of ten, but about one magnetic run in fifty ended in another state."}, "notes": ["A learned potential took the relaxation's first steps, and DFT finished it. No distortion of lower symmetry was looked for, except any that an order of spins or orbitals brings, so the crystal may be unstable against one.", "The hull is built from a list of measured and predicted phases of these elements, in the same method. Most of those were relaxed by a learned potential and then loosely by DFT, which in a few left the potential's cell as it was.", "In our tests the cohesive energies of 22 transition metals missed by 0.4 eV per atom on average, and a compound carries its elements' errors in proportion.", "A label such as Cr1 counts that element's sites, in the structure's order.", "Our list of phases has no other structure of this formula, so none was compared.", "r²SCAN puts the magnetic metals Cr, Fe and Co too low in energy beside many of their compounds, so one that has been made can seem unstable, most of all where that element is among its competing phases. In our tests, the formation energies of CoSb, Co₂P, Zr₂Co, HfCo₂, FeGe, FeSi and Cr₃Si lay about 0.1 to 0.2 eV per atom above measured ones, but those of Pt's alloys with Cr or Fe (CrPt₃, FePt, FePt₃ and Fe₃Pt) lay about as far below.", "Its gap is called direct or indirect in the zone of the magnetic cell, which is twice as large as the crystal's primitive cell and folds its bands.", "r²SCAN can choose the wrong magnetic order, or give one to a crystal that really has none."], "caution": "Some of these results are doubtful; see the notes after them.", "values": {"formation_energy_eV_per_atom": -0.283, "energy_above_hull_meV_per_atom": 0, "cohesive_energy_eV_per_atom": 6.14, "band_gap_eV": 0.13, "gap_is_direct": false, "least_direct_gap_eV": 0.18, "density_g_per_cm3": 6.05, "volume_Å3_per_atom": 14.79, "magnetic_order": "antiferromagnetic", "kind_of_order_is_decided_in_this_method": true, "net_moment_μB_per_formula_unit": 0.0, "dimensions_of_bonding": 3, "is_polar": false, "nearest_neighbours_Å": {"C–C": 1.37, "Cr–C": 1.85, "La–C": 2.6}, "neighbours": {"La": "8 C at 2.60 to 3.06 Å, 5 Cr (3 at 3.27 and 2 at 3.47 Å) and 8 La (2 at 3.85, 2 at 3.86 and 4 at 4.01 Å) [1 more C at 3.46 Å]", "Cr1": "6 C at 2.22 Å, 2 Cr at 2.67 Å and 6 La at 3.27 Å [CrC₆ octahedron]", "Cr2": "3 C at 1.85 Å and 9 La (3 at 3.27 and 6 at 3.47 Å)", "C1": "1 C at 1.37 Å, 2 Cr at 2.22 Å and 4 La (1 at 2.60, 1 at 2.61 and 2 at 2.93 Å)", "C2": "1 C at 1.37 Å, 1 Cr at 1.85 Å (C–C–Cr 167°) and 4 La (1 at 2.62, 2 at 2.72 and 1 at 3.06 Å)"}, "lowest_mixture_of_other_formulas": [{"formula": "LaC2", "space_group": "C2/c", "share_of_atoms": 0.818, "formation_energy_eV_per_atom": -0.324, "structure_is_from": "Alexandria"}, {"formula": "Cr", "share_of_atoms": 0.182}], "energy_above_that_mixture_meV_per_atom": -18}, "structure": {"cell": {"a": 8.386, "c": 5.341}, "sites": [["La", "6h", 0.3901, 0.0818, 0.25], ["Cr", "2b", 0, 0, 0], ["Cr", "2c", "1/3", "2/3", 0.25], ["C", "6h", 0.0489, 0.8166, 0.25], ["C", "6h", 0.1504, 0.7291, 0.25]], "relaxed_in": "r²SCAN", "before_relaxation": {"source": "a guess, made by putting other elements into another crystal's structure, and relaxing or resizing it with learned potentials", "space_group": "P6_3/m", "cell": {"a": 8.358, "c": 5.315}, "sites": [["La", "6h", 0.3899, 0.0821, 0.25], ["Cr", "2b", 0, 0, 0], ["Cr", "2c", "1/3", "2/3", 0.25], ["C", "6h", 0.0483, 0.8188, 0.25], ["C", "6h", 0.1469, 0.7268, 0.25]]}}, "notes_on_the_results": {"notes": ["Through its 8 C, La shares faces with 4 La and 2 Cr, edges with 4 La and 1 Cr, and corners with 4 La and 4 Cr. Through its 6 C, Cr1 shares faces with 6 La and 2 Cr, and corners with 6 La. Through its 3 C, Cr2 shares edges with 3 La, and corners with 6 La.", "The formation energy is relative to double hcp La, antiferromagnetic bcc Cr and graphite.", "The LaC₂ in the mixture lies 2 meV per atom below a measured form, which is in space group I4/mmm (COD 4124622).", "The relaxed crystal is itself among the listed phases, one built by analogy with a form of Gd₃Mn₂C₆.", "A non-collinear magnetic order, of which none was calculated, is likely to be lower.", "Calculated moments can open a gap as narrow as this crystal's in one that is really a metal, as r²SCAN's do in TaSe₂, though a real gap may also be wider."]}, "run_times": {"relaxation_and_ground_state": ["The learned potential PET-OMat, first guess at the structure, which DFT may not use (22 atoms): 11 s on 4 vCPUs (AMD EPYC).", "r²SCAN single point, 2 runs (22 atoms, 45 k-points, spin-polarised): 27 to 29 s each on 4 vCPUs (AMD EPYC).", "r²SCAN single point, 19 runs: from 7 s (22 atoms, 200 k-points, light settings) to 3.1 min (44 atoms, 144 k-points, spin-polarised) on 16 vCPUs (AMD EPYC), summing to 15 min.", "r²SCAN relaxation, 7 runs (spin-polarised): from 27 s (22 atoms, 175 k-points, 6 steps) to 2.4 min (44 atoms, 72 k-points, 6 steps) on 16 vCPUs (AMD EPYC), summing to 6.2 min.", "r²SCAN single point (22 atoms, 175 k-points, spin-polarised, light settings): 1.8 min on 16 vCPUs (AMD EPYC).", "r²SCAN single point with band energies, 4 runs (44 atoms, 144 k-points, spin-polarised): from 1.9 min (bands at 60 k-points) to 6.4 min (bands at 94 k-points) on 16 vCPUs, summing to 13 min.", "Together these used 9.7 vCPU-hours."]}}